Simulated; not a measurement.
{"formula": "FeRhSn4", "space_group": "I422", "property": "relaxed structure and formation energy", "method": {"name": "r²SCAN", "program": "dft", "known_error": "On magnetic metals in our tests, it missed measured formation enthalpies by 0.08 eV per atom and volumes by 2% on average. Its competing phases and elements may have used any of our builds. Put on one zero, their energies agreed within 0.13 meV per atom in nine of ten, but about one magnetic run in fifty ended in another state."}, "notes": ["A learned potential took the relaxation's first steps, and DFT finished it. No distortion of lower symmetry was looked for, except any that an order of spins or orbitals brings, so the crystal may be unstable against one.", "The values with spin–orbit coupling rest on a further run, with no atom moved and the spins started along c. All the others leave it out.", "The hull is built from a list of measured and predicted phases of these elements, in the same method. Most of those were relaxed by a learned potential and then loosely by DFT, which in a few left the potential's cell as it was.", "In our tests the cohesive energies of 22 transition metals missed by 0.4 eV per atom on average, and a compound carries its elements' errors in proportion.", "The states at the Fermi level are averaged over about 0.1 eV.", "Our list of phases has no other structure of this formula, so none was compared.", "r²SCAN puts the magnetic metals Cr, Fe and Co too low in energy beside many of their compounds, so one that has been made can seem unstable, most of all where that element is among its competing phases. In our tests, the formation energies of CoSb, Co₂P, Zr₂Co, HfCo₂, FeGe, FeSi and Cr₃Si lay about 0.1 to 0.2 eV per atom above measured ones, but those of Pt's alloys with Cr or Fe (CrPt₃, FePt, FePt₃ and Fe₃Pt) lay about as far below. r²SCAN puts grey tin, the reference for Sn, about 0.1 eV per atom too far below white tin, the metal (against the real difference in Mehl et al., arXiv:2010.07168). So a metal's formation energy can be about 0.1 eV too high for each Sn atom, as our fit to measured intermetallics also finds, with a wide scatter. That changes its energy above the hull only where elemental Sn is a competing phase.", "r²SCAN can give a metal moments that are too large, or that the real one lacks, and can choose the wrong order."], "caution": "Some of these results are doubtful; see the notes after them.", "structure": {"cell": {"a": 6.582, "c": 5.457}, "sites": [["Fe", "2a", 0, 0, 0], ["Rh", "2b", 0, 0, 0.5], ["Sn", "8j", 0.1607, 0.6607, 0.25]], "relaxed_in": "r²SCAN", "before_relaxation": {"source": "a calculated one from the Open Quantum Materials Database", "space_group": "I422", "cell": {"a": 6.544, "c": 5.549}, "sites": [["Fe", "2a", 0, 0, 0], ["Rh", "2b", 0, 0, 0.5], ["Sn", "8j", 0.162, 0.662, 0.25]]}}, "values": {"formation_energy_eV_per_atom": -0.075, "energy_above_hull_meV_per_atom": 129, "cohesive_energy_eV_per_atom": 3.93, "band_gap_eV": 0.0, "states_at_fermi_level_per_eV_per_atom": 0.52, "unenhanced_sommerfeld_coefficient_mJ_per_K2_per_mol_of_atoms": 1.23, "density_g_per_cm3": 8.9, "volume_Å3_per_atom": 19.7, "magnetic_order": "antiferromagnetic", "kind_of_order_is_decided_in_this_method": false, "net_moment_μB_per_formula_unit": 0.0, "formation_energy_with_spin_orbit_eV_per_atom": -0.07, "band_gap_with_spin_orbit_eV": 0.0, "states_at_fermi_level_with_spin_orbit_per_eV_per_atom": 0.53, "dimensions_of_bonding": 3, "is_polar": false, "nearest_neighbours_Å": {"Fe–Rh": 2.73, "Rh–Sn": 2.82}, "neighbours": {"Fe": "2 Rh at 2.73 Å and 8 Sn at 2.82 Å", "Rh": "2 Fe at 2.73 Å and 8 Sn at 2.82 Å", "Sn": "2 Rh at 2.82 Å, 2 Fe at 2.82 Å and 11 Sn at 2.99 to 3.49 Å"}, "lowest_mixture_of_other_formulas": [{"formula": "RhSn2", "space_group": "Fm-3m", "share_of_atoms": 0.5, "formation_energy_eV_per_atom": -0.407, "structure_is_by_analogy": true}, {"formula": "Sn", "share_of_atoms": 0.333}, {"formula": "Fe", "share_of_atoms": 0.167}], "energy_above_that_mixture_meV_per_atom": 129}, "notes_on_the_results": {"notes": ["The formation energy is relative to ferromagnetic bcc Fe, fcc Rh and grey Sn.", "The magnetic order is undecided, since the lowest states are too close to rank with confidence."]}, "run_times": {"relaxation_and_ground_state": ["The learned potential PET-OMat, first guess at the structure, which DFT may not use (6 atoms): 9 s on 4 vCPUs (AMD EPYC).", "r²SCAN single point, 8 runs: from 9 s (6 atoms, 360 k-points, light settings) to 27 s (6 atoms, 768 k-points, spin-polarised) on 4 vCPUs (AMD EPYC), summing to 2.4 min.", "r²SCAN single point, 7 runs (spin-polarised): from 11 s (12 atoms, 180 k-points, light settings) to 51 s (24 atoms, 128 k-points, light settings) on 16 vCPUs (AMD EPYC), summing to 2.7 min.", "r²SCAN relaxation, 4 runs (spin-polarised): from 12 s (6 atoms, 7×7×7 k-mesh, 5 steps) to 26 s (12 atoms, 180 k-points, 4 steps) on 16 vCPUs (AMD EPYC), summing to 68 s.", "r²SCAN single point with band energies (12 atoms, 384 k-points, bands at 154 k-points, spin-polarised): 38 s on 16 vCPUs (AMD EPYC).", "r²SCAN single point with density of states (12 atoms, 108 k-points, 864-point k-mesh for the density of states, spin-polarised): 24 s on 16 vCPUs (AMD EPYC).", "r²SCAN+SOC single point with density of states (12 atoms, 108 k-points, 864-point k-mesh for the density of states): 68 s on 16 vCPUs (AMD EPYC).", "Together these used 1.8 vCPU-hours."]}}